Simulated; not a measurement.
{"formula": "TaS3", "space_group": "C2/m", "property": "relaxed structure and formation energy", "method": {"name": "r²SCAN+rVV10", "program": "dft", "known_error": "On layered crystals in our tests, it missed measured formation enthalpies by 0.08 eV per atom and volumes by 1.9% on average. Its competing phases and elements may have used one too. Put on one zero, their energies agreed within 0.13 meV per atom in nine of ten, but about one magnetic run in fifty ended in another state."}, "notes": ["The values with spin–orbit coupling rest on a further run, with no atom moved. All the others leave it out.", "The hull is built from a list of measured and predicted phases of these elements, in the same method. Most of those were relaxed by a learned potential and then loosely by DFT, which in a few left the potential's cell as it was.", "In our tests the cohesive energies of 22 transition metals missed by 0.4 eV per atom on average, and a compound carries its elements' errors in proportion.", "The states at the Fermi level are averaged over about 0.1 eV.", "A label such as Ta1 counts that element's sites, in the structure's order.", "The formation energy is relative to bcc Ta and orthorhombic S₈."], "values": {"formation_energy_eV_per_atom": -0.963, "energy_above_hull_meV_per_atom": 0, "cohesive_energy_eV_per_atom": 5.36, "band_gap_eV": 0.0, "states_at_fermi_level_per_eV_per_atom": 0.1, "unenhanced_sommerfeld_coefficient_mJ_per_K2_per_mol_of_atoms": 0.24, "density_g_per_cm3": 5.86, "volume_Å3_per_atom": 19.64, "magnetic_order": "none", "formation_energy_with_spin_orbit_eV_per_atom": -0.957, "band_gap_with_spin_orbit_eV": 0.0, "states_at_fermi_level_with_spin_orbit_per_eV_per_atom": 0.1, "dimensions_of_bonding": 2, "is_polar": false, "nearest_neighbours_Å": {"S–S": 2.09, "Ta–S": 2.45}, "neighbours": {"Ta1 and Ta2": "8 S at 2.49 to 2.59 Å", "Ta3": "8 S at 2.45 to 2.77 Å", "S1 and S2": "3 Ta at 2.53 to 2.56 Å and 1 S at 2.79 Å", "S3 and S5": "4 Ta at 2.49 to 2.77 Å", "S4": "2 Ta at 2.45 Å (86° apart)", "S6, S7, S8 and S9": "1 S at 2.09 Å and 2 Ta at 2.51 to 2.52 Å"}, "shortest_distances_of_other_pairs_Å": {"Ta–Ta": 3.35}, "lowest_mixture_of_other_formulas": [{"formula": "TaS2", "space_group": "P6_3/mmc", "share_of_atoms": 0.75, "formation_energy_eV_per_atom": -1.209, "structure_is_from": "the Materials Project"}, {"formula": "S", "share_of_atoms": 0.25}], "energy_above_that_mixture_meV_per_atom": -56}, "measured": ["Measured at 293 K: a = 19.900 Å, b = 3.340 Å, c = 15.200 Å and β = 112.40° (Mayorga-Martinez et al., ACS Nano, 2017; COD 4514334). The relaxed volume is 0.9% larger. In the measured cell, the relaxed fractional coordinates put every atom within 0.10 Å of its measured place.", "Measured on TaS3 (phase not stated): density 5.959 g/cm³ (x-ray).", "Measured on TaS3 (phase not stated): optical gap 0.16 eV (charge density wave state, full gap 2Delta, optical conductivity).", "Measured: volume 19.46 Å³/atom (293 K, diffraction)."], "structure": {"cell": {"a": 20.056, "b": 3.348, "c": 15.172, "beta": 112.26}, "sites": [["Ta", "4i", 0.151, 0, 0.4506], ["Ta", "4i", 0.1512, 0, 0.951], ["Ta", "4i", 0.3276, 0, 0.7883], ["S", "4i", 0.1033, 0, 0.269], ["S", "4i", 0.1029, 0, 0.0849], ["S", "4i", 0.2741, 0, 0.592], ["S", "4i", 0.2689, 0, 0.2599], ["S", "4i", 0.2738, 0, 0.9316], ["S", "4i", 0.3804, 0, 0.1832], ["S", "4i", 0.3795, 0, 0.446], ["S", "4i", 0.4493, 0, 0.1091], ["S", "4i", 0.45, 0, 0.5889]], "relaxed_in": "r²SCAN+rVV10", "before_relaxation": {"source": "a measured one from the Crystallography Open Database", "space_group": "C2/m", "cell": {"a": 19.9, "b": 3.34, "c": 15.2, "beta": 112.4}, "sites": [["Ta", "4i", 0.15, 0, 0.4494], ["Ta", "4i", 0.1509, 0, 0.9514], ["Ta", "4i", 0.3268, 0, 0.7885], ["S", "4i", 0.1016, 0, 0.2683], ["S", "4i", 0.1049, 0, 0.0856], ["S", "4i", 0.273, 0, 0.592], ["S", "4i", 0.274, 0, 0.2621], ["S", "4i", 0.2746, 0, 0.9309], ["S", "4i", 0.3805, 0, 0.1827], ["S", "4i", 0.382, 0, 0.4478], ["S", "4i", 0.4501, 0, 0.1074], ["S", "4i", 0.4537, 0, 0.5936]]}}, "notes_on_the_results": {"notes": ["DFT reaches this structure both by itself and after a learned potential has taken the relaxation's first steps. No distortion of lower symmetry was looked for, except any that an order of spins or orbitals brings, so the crystal may be unstable against one.", "Through their 8 S, Ta1 and Ta2 each share faces with 2 Ta, edges with 4 Ta, and a corner with 1 Ta. Through its 8 S, Ta3 shares faces with 2 Ta, edges with 4 Ta, and corners with 2 Ta.", "The strongest bonds, judged by their lengths, form layers, and the shortest contact between those is S–S at 3.54 Å.", "Another structure of this formula, a measured one (COD 4514335) in space group P2_1/m, lies 1 meV per atom below the crystal, which counts as a tie, and its volume is about 4% smaller.", "No lower state came from starting with parallel spins."]}, "run_times": {"relaxation_and_ground_state": ["The learned potential PET-MAD, first guess at the structure, which DFT may not use (24 atoms): 17 s on 4 vCPUs (Intel Xeon).", "r²SCAN+rVV10 single point, 5 runs (24 atoms): from 8 s (90 k-points, light settings) to 15 s (90 k-points, spin-polarised, light settings) on 16 vCPUs, summing to 64 s.", "r²SCAN+rVV10 relaxation, 4 runs (24 atoms): from 11 s (40 k-points, 6 steps) to 28 s (90 k-points, 8 steps) on 16 vCPUs (AMD EPYC), summing to 79 s.", "r²SCAN+rVV10 single point with band energies (24 atoms, 135 k-points, bands at 157 k-points): 25 s on 16 vCPUs (AMD EPYC).", "r²SCAN+rVV10 single point with density of states (24 atoms, 45 k-points, 360-point k-mesh for the density of states): 20 s on 16 vCPUs (AMD EPYC).", "r²SCAN+rVV10+SOC single point with density of states (24 atoms, 45 k-points, 360-point k-mesh for the density of states): 64 s on 16 vCPUs (AMD EPYC).", "Together these used 68 vCPU-minutes."]}}